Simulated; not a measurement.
{"formula": "ThOS", "space_group": "P4/nmm", "property": "relaxed structure and ground state", "method": {"name": "optB88-vdW", "program": "VASP 6.6.1", "in_general": "The crystal is relaxed with density functional theory in VASP, a plane-wave PAW code, using optB88-vdW, a nonlocal van der Waals functional, with spin. DFT starts from a learned potential's guess (PET-MAD or PET-OMat) where that lies near the starting structure, and from the starting structure too where the guess goes far. A few collinear magnetic orders are tried wherever a moment survives, and the relaxation keeps the starting symmetry unless such an order lowers it. All this is at 0 K, for perfectly ordered crystals, without zero-point energy, spin–orbit coupling or a Hubbard U. VASP gives the energies, forces and stresses, and our own optimiser moves the atoms and the cell, with the stress corrected for the finite cutoff."}, "notes": ["Thorium has no stable isotope, so this crystal is radioactive."], "values": {"volume_Å3_per_atom": 17.95, "density_g_per_cm3": 8.64, "formation_energy_eV_per_atom": -3.298, "band_gap_eV": 1.22, "least_direct_gap_eV": 1.22, "magnetic_order": "none"}, "structure": {"origin_choice": 2, "cell": {"a": 3.981, "c": 6.797}, "sites": [["Th", "2c", 0.25, 0.25, 0.2], ["O", "2a", 0.75, 0.25, 0], ["S", "2c", 0.25, 0.25, 0.6385]], "relaxed_in": "optB88-vdW", "starting_structure": "a measured one from the Crystallography Open Database", "before_relaxation": {"space_group": "P4/nmm", "origin_choice": 2, "cell": {"a": 3.958, "c": 6.747}, "sites": [["Th", "2c", 0.25, 0.25, 0.2008], ["O", "2a", 0.75, 0.25, 0], ["S", "2c", 0.25, 0.25, 0.6383]]}}, "measured": ["Measured at 100 K: a = 3.958 Å and c = 6.747 Å (Koscielski et al., Inorganic Chemistry, 2012; COD 4329799). The relaxed volume is 1.9% larger. In the measured cell, the relaxed fractional coordinates put every atom within 0.01 Å of its measured place."], "notes_on_the_results": {"notes": ["Relaxed ThOS: space group P4/nmm, 6 atoms in the primitive cell, 17.95 Å³ per atom, 8.64 g/cm³", "Neighbours: Th has 4 O at 2.41 Å and 5 S (1 at 2.98 and 4 at 3.02 Å) [1 more S at 3.82 Å]. O has 4 Th at 2.41 Å. S has 5 Th (1 at 2.98 and 4 at 3.02 Å). The shortest Th–Th distance is 3.91 Å.", "Formation energy: −3.298 eV per atom, from fcc Th (space group Fm-3m), O₂ molecules and orthorhombic S₈ (space group Fddd).", "Magnetism: no moments survive from a start with parallel spins.", "Band gap (optB88-vdW): 1.22 eV, direct, at Γ."]}, "run_times": {"this_calculation": ["VASP, optB88-vdW single point, 2 runs (6 atoms): 41 s (75 k-points, spin-polarised, light settings) and 50 s (192 k-points) on 16 vCPUs.", "The learned potential PET-OMat, finite-difference Hessian to precondition DFT's relaxation (6 atoms): 7 s on 4 vCPUs (Intel Xeon).", "VASP, optB88-vdW relaxation (6 atoms, 75 k-points, 4 steps): 63 s on 16 vCPUs (Intel Xeon).", "VASP, optB88-vdW single point with band energies (6 atoms, 96 k-points, bands at 81 k-points): 47 s on 16 vCPUs (Intel Xeon).", "Together these used 54 vCPU-minutes."]}}